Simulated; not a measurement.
{"formula": "Ba2Pd2Sb", "space_group": "C2/c", "property": "electric field gradients and quadrupole couplings", "method": {"name": "r²SCAN+rVV10", "program": "our DFT code", "known_error": "In our tests on 74 crystals, 83 quadrupole couplings of various elements lay typically 10% from the measured ones, and within 25% four times in five, though small ones can be far off."}, "notes": ["The gradients are for atoms at rest. Vzz is the tensor's principal value of largest size. A coupling is the size of eQVzz/h, for the isotope's tabulated quadrupole moment Q (Stone, IAEA, INDC(NDS)-0833, 2021).", "Spin–orbit coupling is left out, which can move the gradients at and beside Sb. In our tests it moved some heavy elements' by next to nothing, and Bi's in Bi₂Se₃ by over half.", "The gradient at Pd is what is left of large parts that cancel. In our repeats of gradients over 0.3 × 10²¹ V/m² that passed our other checks, our DFT code's and VASP's sizes differed by over a quarter at 3 of 36 sites of Pd and 12 of 55 of Pt."], "caution": "Some of these results are doubtful; see the notes after them.", "structure": {"cell": {"a": 10.391, "b": 6.128, "c": 8.752, "beta": 103.48}, "sites": [["Ba", "8f", 0.1475, 0.1452, 0.1499], ["Pd", "8f", 0.1308, 0.3756, 0.4939], ["Sb", "4e", 0, 0.65, 0.25]], "relaxed_in": "r²SCAN+rVV10", "starting_structure": "a calculated one from the Alexandria database"}, "values": {"sites": {"Ba": {"Vzz_1e21_V_per_m2": 8.38, "asymmetry": 0.84, "isotope": "137Ba", "quadrupole_coupling_size_MHz": 47.8, "highest_NQR_line_MHz": 26.6}, "Pd": {"Vzz_1e21_V_per_m2": 16.1, "asymmetry": 0.32, "isotope": "105Pd", "quadrupole_coupling_size_MHz": 257, "highest_NQR_line_MHz": 75.7}, "Sb": {"Vzz_1e21_V_per_m2": 13.8, "asymmetry": 0.43, "Vzz_axis": "towards a neighbouring Pd", "isotope": "121Sb", "quadrupole_coupling_size_MHz": 181, "highest_NQR_line_MHz": 52.6}}}, "ground_state": {"method": "r²SCAN+rVV10", "program": "our DFT code", "energy_above_hull_meV_per_atom": 83, "magnetic_order": "none"}, "notes_on_the_results": {"notes": ["By Löwdin's projections, Sb's p orbital along the axis of Vzz holds 1.13 electrons, and the two across it 1.25 each on average. These counts move charge from anions to cations, so they compare only between sites with like neighbours, and to about 0.03 electron. In our tests an imbalance of under 0.2 electron followed the gradient poorly.", "At Ba and Pd, a coarser mesh of k-points may change the gradient by up to a quarter, or by 0.04 × 10²¹ V/m² where it is small.", "Where the asymmetry is near 1, Vzz's sign and axis say little."]}, "run_times": {"this_property": ["Our DFT code, r²SCAN+rVV10 single point with electric field gradients, 2 runs (10 atoms): 22 s (726 k-points) and 64 s (1,568 k-points) on 16 vCPUs.", "Our DFT code, r²SCAN+rVV10 single point (10 atoms, 320 k-points): 16 s on 16 vCPUs (AMD EPYC).", "Together these used 27 vCPU-minutes."]}}